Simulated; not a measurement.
{"formula": "CoCl2", "space_group": "R-3m", "property": "relaxed structure and ground state", "method": {"name": "RPBE", "program": "dft", "in_general": "The crystal is relaxed with density functional theory in a plane-wave PAW code, using RPBE, a GGA functional, with spin. DFT starts from a learned potential's guess (PET-MAD or PET-OMat) where that lies near the starting structure, and from the starting structure too where the guess goes far. A few collinear magnetic orders are tried wherever a moment survives, and the relaxation keeps the starting symmetry unless such an order lowers it. All this is at 0 K, for perfectly ordered crystals, without zero-point energy, spin–orbit coupling, a Hubbard U or long-range dispersion forces."}, "caution": "Some of these results are doubtful; see the notes after them.", "values": {"volume_Å3_per_atom": 27.3, "density_g_per_cm3": 2.63, "formation_energy_eV_per_atom": -0.584, "band_gap_eV": 0.62, "least_direct_gap_eV": 0.64, "magnetic_order": "ferromagnetic", "net_spin_moment_μB_per_formula_unit": 3.0, "largest_atomic_spin_moment_μB": 2.55}, "structure": {"cell": {"a": 3.631, "c": 21.521}, "sites": [["Co", "3a", 0, 0, 0], ["Cl", "6c", 0, 0, 0.2717]], "relaxed_in": "RPBE", "starting_structure": "a measured one from the Crystallography Open Database", "before_relaxation": {"space_group": "R-3m", "cell": {"a": 3.543, "c": 17.431}, "sites": [["Co", "3a", 0, 0, 0], ["Cl", "6c", 0, 0, 0.25]]}}, "measured": ["Measured at an unlisted temperature: a = 3.543 Å and c = 17.431 Å (Zeitschrift für Kristallographie 88, 136, 1934; COD 1011293). Cells that old were often given in kX units, and so may be 0.2% too short. The relaxed volume is 29.7% larger. In the measured cell, the relaxed fractional coordinates put the farthest atom 0.38 Å from its measured place."], "notes_on_the_results": {"notes": ["Relaxed CoCl₂: space group R-3m, 3 atoms in the primitive cell, 27.30 Å³ per atom, 2.63 g/cm³", "Neighbours: Co has 6 Cl at 2.48 Å [CoCl₆ octahedron, angles 86 to 94°]. Cl has 3 Co at 2.48 Å. The shortest Co–Co distance is 3.63 Å.", "The strongest bonds, judged by their lengths, form layers, and the shortest contact between those is Cl–Cl at 4.98 Å.", "DFT ends in this structure both from the starting structure and from a learned potential's guess.", "Formation energy: −0.584 eV per atom, from ferromagnetic hcp Co (space group P6_3/mmc) and Cl₂ molecules.", "Magnetism: undecided, since the lowest states are too close to rank with confidence. One has opposed spins and no net moment, and the results here are for another, which is ferromagnetic, with a net moment of 3.00 μB per formula unit (μ₀M = 0.427 T). The moments within atomic spheres, whose radii are about 0.4 of each atom's shortest bond and so grow with it, are Co 2.55, Cl 0.16 μB.", "No state is clearly lower than this one, of those found from 12 collinear starts. On the structure relaxed from parallel spins, rougher runs with fewer k-points give the states these energies in meV per Co, by the share of Co–Co pairs that are opposed: none at 3.63 Å, none at 6.29 Å and all at 7.47 Å, −0.2; none at 3.63 Å, none at 6.29 Å and half at 7.47 Å, −0.1; parallel, 0; 1/3 at 3.63 Å, 2/3 at 6.29 Å and 1/6 at 7.47 Å, +1.9. With the full k-points, and relaxed only where that promised a gain, the best other state lies 0.2 meV per Co lower. That is within these runs' error, and here parallel spins are shown. In the rougher runs, an opposed order at +1.9 meV per Co has a gap in RPBE that is 0.07 eV wider than parallel spins'. The list leaves out further states, from +7.2 up.", "Band gap (RPBE): 0.62 eV, indirect, from the zone-boundary point k = (0, 0.5, 1) to a point near k = (0.33, 0.33, 0.33). Both edges belong to the minority spin. The least direct gap within one spin is 0.64 eV, at a point near k = (0.31, 0.33, 1.11). Here k is in the reciprocal axes of the conventional cell."], "on_the_method": {"caveats": ["Its layers, chains or molecules are all but unbound in this functional, so its volume probably depends on where the relaxation stopped."]}}, "run_times": {"this_calculation": ["RPBE single point, 18 runs: from 1 s (3 atoms, 196 k-points, light settings) to 16 s (6 atoms, 128 k-points, spin-polarised, light settings) on 4 vCPUs (Intel Xeon), summing to 2.2 min.", "RPBE relaxation, 7 runs (spin-polarised): from 4 s (3 atoms, 196 k-points, 2 steps) to 39 s (3 atoms, 256 k-points, 13 steps) on 4 vCPUs (Intel Xeon), summing to 1.8 min.", "RPBE single point with band energies, 2 runs (3 atoms, 512 k-points, spin-polarised): 6 s (bands at 29 k-points) and 16 s (bands at 157 k-points) on 4 vCPUs (Intel Xeon).", "Together these used 17 vCPU-minutes."]}}